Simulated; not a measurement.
{"formula": "YTeCl", "space_group": "Pmmn", "property": "effective masses", "method": {"name": "r²SCAN+rVV10 without spin–orbit coupling or phonons, as the bare bands' conductivity masses, averaged over each edge's carriers at 300 K", "program": "The DFT code and BoltzTraP2 26.3.1", "known_error": "In our tests against HSE06 with spin–orbit coupling, r²SCAN's mean masses were 8% off for the electrons of 12 semiconductors and 13% off for the holes of nine, which were mostly too light."}, "notes": ["The layers lie in the ab plane.", "A carrier's mass is the harmonic mean over directions.", "The distance to the next band is the least at one k-point, among the states within 0.1 eV of the edge.", "Spin–orbit coupling on its heavy atoms can change the masses markedly.", "Coordinates of k are in the reciprocal axes of the conventional cell.", "The remaining notes are on the crystal's structure and ground state.", "The gap in r²SCAN+rVV10 is typically 20 to 30% too narrow, by our tests."], "caution": "The crystal's structure or ground state is in some doubt; see the notes after the results.", "values": {"electron_mass_mₑ": 1.1, "electron_masses_by_direction_mₑ": {"along b": 0.87, "along a": 1.0, "along c": 1.7}, "electron_mass_within_layers_mₑ": 0.95, "electron_density_of_states_mass_mₑ": 2.0, "effective_density_of_conduction_states_at_300_K_per_cm3": 7.1e+19, "conduction_bottom_at": "zone-boundary point k = (0.5, 0, 0)", "distance_to_the_next_conduction_band_eV": 0.0, "hole_mass_mₑ": 0.49, "hole_masses_by_direction_mₑ": {"along a": 0.23, "along b": 0.57, "along c": 13}, "hole_mass_within_layers_mₑ": 0.33, "hole_density_of_states_mass_mₑ": 0.97, "effective_density_of_valence_states_at_300_K_per_cm3": 2.4e+19, "valence_top_at": "zone-boundary point k = (0, 0, 0.5)", "distance_to_the_next_valence_band_eV": 0.66}, "structure": {"origin_choice": 2, "cell": {"a": 4.15, "b": 6.07, "c": 7.839}, "sites": [["Y", "2a", 0.25, 0.25, 0.1563], ["Te", "2b", 0.25, 0.75, 0.135], ["Cl", "2b", 0.25, 0.75, 0.631]], "relaxed_in": "r²SCAN+rVV10", "starting_structure": "a calculated one, made by putting other elements into a structure from the Materials Project or the Crystallography Open Database and relaxing it with the learned potential PET-OMat"}, "ground_state": {"method": "r²SCAN+rVV10", "program": "dft", "energy_above_hull_meV_per_atom": 44, "magnetic_order": "none"}, "notes_on_the_results": {"notes": ["Two bands meet at the conduction bottom, to within 5 meV.", "The remaining notes are on the crystal's structure and ground state.", "Another structure of this formula, one built by analogy with a form of NdTeCl, in space group P4/nmm, lies 14 meV per atom below the crystal."]}, "run_times": {"this_property": ["r²SCAN+rVV10 single point with band energies (6 atoms, 54 k-points, bands at 60 k-points): 14 s on 4 vCPUs (Intel Xeon).", "r²SCAN+rVV10 single point with band energies, 5 runs (6 atoms, 54 k-points): from 4 s (bands at 256 k-points) to 8 s (bands at 320 k-points) on 16 vCPUs (AMD EPYC), summing to 30 s.", "BoltzTraP2, band interpolation and Boltzmann transport (6 atoms, 3 bands, 757 irreducible k-points): 22 s on 4 vCPUs (AMD EPYC).", "Together these used 10 vCPU-minutes."]}}